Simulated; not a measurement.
{"formula": "CoGa3", "space_group": "P4_2/mnm", "property": "surface energy and work function", "of": {"face": "(1 0 0)", "termination": "half a plane of Ga, with CoGa2 at 0.95 Å beneath it as cut"}, "method": {"name": "r²SCAN on a slab", "program": "dft", "known_error": "In our r²SCAN tests, work functions were 0.2 eV too low on average and up to 0.7 (37 faces of 16 crystals), and five elements' mean surface energies within 21% of measurement; compounds' are untested."}, "notes": ["The slab has no spin, so any moment that Co would take up at the face is left out.", "The surface stress is rough: in our test on one face of a metal, it went from 0.8 to 1.9 N/m with the mesh and the thickness.", "The cut leaves half of one plane on each side, and a face that ends in a whole plane can have very different values.", "The cut breaks 25.3 Ga–Ga (2.66 to 2.87 Å), 15.2 Co–Ga (2.33 to 2.46 Å) and 2.5 Co–Co (2.73 Å) bonds per nm², for the two new faces together.", "The slab is bare and stoichiometric. A learned potential (PET-OMat) chose its cut and starting positions, from which r²SCAN relaxed it. A reconstruction may have been missed, and no other thickness was tried."], "values": {"surface_energy_J_per_m2": 1.29, "work_function_eV": 4.34, "tensile_surface_stress_averaged_over_directions_N_per_m": 1.8, "outer_atoms_move_out_from_slab_middle_A": {"Ga": {"least": 0.2, "greatest": 0.36}}}, "structure": {"cell": {"a": 6.179, "c": 6.404}, "sites": [["Co", "4f", 0.1561, 0.1561, 0], ["Ga", "4c", 0, 0.5, 0], ["Ga", "8j", 0.3481, 0.3481, 0.2578]], "relaxed_in": "r²SCAN", "starting_structure": "a measured one from the Crystallography Open Database", "slab": {"atoms": 64, "thickness_A": 12.4, "surface_cell": {"a": 8.9, "b": 8.9, "gamma": 88.0}}}, "ground_state": {"method": "r²SCAN", "program": "dft", "energy_above_hull_meV_per_atom": 0, "magnetic_order": "none"}, "notes_on_the_results": {"notes": ["Another cut of this face gives 1.33 J/m², as the mean of its two sides."]}, "run_times": {"this_property": ["The learned potential PET-OMat, first guess at the structure, which DFT may not use (16 atoms): 8 s on 4 vCPUs (Intel Xeon).", "The learned potential PET-OMat, screening and relaxations of candidate slabs, 3 runs (at most 112 atoms): from 71 s (1 face) to 6.8 min (13 faces) on 16 vCPUs, summing to 9.9 min.", "r²SCAN relaxation in a fixed cell, 6 runs (cell with vacuum): from 54 s (32 atoms, 36 k-points, 6 steps) to 3.1 min (64 atoms, 25 k-points, 6 steps) on 16 vCPUs, summing to 12 min.", "r²SCAN single point, 12 runs: from 17 s (16 atoms, 891 k-points) to 3.0 min (64 atoms, 49 k-points, cell with vacuum) on 16 vCPUs, summing to 17 min.", "Together these used 10 vCPU-hours.", "These runs were for 6 cuts of its faces together."]}}